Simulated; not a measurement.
{"formula": "Hf10AuSn7", "space_group": "P-31m", "property": "electric field gradients and quadrupole couplings", "method": {"name": "r²SCAN", "program": "dft", "known_error": "These runs use's own PAW data, which differ from the ground state's."}, "notes": ["The gradients are for atoms at rest. Vzz is the tensor's principal value of largest size. A coupling is the size of eQVzz/h, for the isotope's tabulated quadrupole moment Q (Stone, IAEA, INDC(NDS)-0833, 2021). A site's number counts its element's sites in the structure's order.", "Spin–orbit coupling is left out, which can move the gradients at and beside Hf, Au and Sn. In our tests it moved some heavy elements' by next to nothing, and Bi's in Bi₂Se₃ by over half."], "caution": "Some of these results are doubtful; see the notes after them.", "structure": {"cell": {"a": 8.688, "c": 5.868}, "sites": [["Hf", "2c", "1/3", "2/3", 0], ["Hf", "2d", "1/3", "2/3", 0.5], ["Hf", "6k", 0.2788, 0, 0.248], ["Au", "1a", 0, 0, 0], ["Sn", "1b", 0, 0, 0.5], ["Sn", "6k", 0.3852, 0, 0.7496]], "relaxed_in": "r²SCAN", "starting_structure": "a guess, made by putting other elements into another crystal's structure, and relaxing or resizing it with learned potentials"}, "values": {"sites": {"Hf1": {"Vzz_1e21_V_per_m2": -4.61, "asymmetry": 0.0, "isotope": "177Hf", "quadrupole_coupling_size_MHz": 376, "highest_NQR_line_MHz": 80.5}, "Hf2": {"Vzz_1e21_V_per_m2": -3.5, "asymmetry": 0.0, "isotope": "177Hf", "quadrupole_coupling_size_MHz": 286, "highest_NQR_line_MHz": 61.2}, "Hf3": {"Vzz_1e21_V_per_m2": -4.06, "asymmetry": 0.93, "isotope": "177Hf", "quadrupole_coupling_size_MHz": 331, "highest_NQR_line_MHz": 64.3}, "Au": {"Vzz_1e21_V_per_m2": -6.35, "asymmetry": 0.0, "Vzz_axis": "along c (towards a neighbouring Sn)", "isotope": "197Au", "quadrupole_coupling_size_MHz": 83.9, "highest_NQR_line_MHz": 42.0}, "Sn1": {"Vzz_1e21_V_per_m2": 18.0, "asymmetry": 0.0}, "Sn2": {"Vzz_1e21_V_per_m2": 5.64, "asymmetry": 0.56}}}, "ground_state": {"method": "r²SCAN", "program": "dft", "energy_above_hull_meV_per_atom": 0, "magnetic_order": "none"}, "notes_on_the_results": {"notes": ["At Au, a coarser mesh of k-points changes the gradient by 14%.", "By Löwdin's projections in the DFT code, Au's d orbitals hold 9.52 electrons, and dxy + dx²−y² − (dxz + dyz)/2 − dz² is +0.02, with z along the axis of Vzz. These counts move charge from anions to cations, so they compare only between sites with like neighbours, and to about 0.03 electron. A positive imbalance makes Vzz more positive, but uneven p orbitals, which aren't counted, often outweigh it.", "The gradient at Au is less sure than the known error says. Those of linear gold(I) were 11 to 38% too small, and those of square-planar gold(III) up to 1.9 mm/s off, most of all where the measured one is near zero.", "At Hf1, Hf2, Hf3, Sn1 and Sn2, a coarser mesh of k-points may change the gradient by up to a quarter, or by 0.04 × 10²¹ V/m² where it is small.", "Where the asymmetry is near 1, Vzz's sign and axis say little."]}, "run_times": {"this_property": ["r²SCAN single point with electric field gradients (18 atoms, 588 k-points): 94 s on 4 vCPUs (Intel Xeon).", "r²SCAN single point with electric field gradients on a coarser k-mesh as a check (18 atoms, 324 k-points): 1.8 min on 4 vCPUs (Intel Xeon).", "r²SCAN single point (18 atoms, 324 k-points): 36 s on 16 vCPUs (Intel Xeon).", "Together these used 23 vCPU-minutes."]}}